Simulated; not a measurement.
{"title": "A matched pair for the selective deposition of Ir: Ir(MeCp)(chd), with no inhibitor, on TiN(100) and on Si₃N₄", "precursor": "Ir(MeCp)(chd) [(1,3-cyclohexadiene)(methylcyclopentadienyl)iridium]", "co-reactant": "H₂ [hydrogen]", "series": ["Selective deposition: each precursor, with no inhibitor, on two surfaces. The first is bare TiN(100), and the second is amorphous Si₃N₄ with 4.3 NH₂ and 4.3 NH per nm²"], "method": "Plane-wave PAW DFT, on periodic slabs. Learned potentials quenched any glass and proposed the poses and paths, and r²SCAN+rVV10 refined the lowest, so it gives the structures, bond lengths and charges. The other functionals' energies are single points on those structures, with hybrids only where the slab has a gap. A lower pose or path may exist, and only a few sorts of first reaction were searched.", "known_errors": "Such calculations failed our test of whether they predict a measured selectivity. A kinetic rule, which we fixed beforehand, turned their energies into a call of growth on one surface, on the other, or with no selectivity. It was right for 22 of 50 published cases (44%), where always saying “no selectivity” is right for 25. Of the 25 selective cases it got 6 and had 3 backwards, and it called 9 of the other 25 selective. Where all the functionals agreed it was right for 19 of 38. On 24 further cases it got 11, as does that same guess. This tests the slabs, the energies and that rule together, and says nothing of any one energy's accuracy. The simpler comparisons of rates that are given here weren't tested themselves, and neither they nor the methods' agreement should be read as a forecast of whether or where a film grows. Each surface is one small, ideal patch, which is taken to stay as it is. A rate is that of the most reactive site that was found, however scarce, so a face with few such sites can seem as reactive as one with many. Steps, grain boundaries, dirt, later reactions, the precursor's decomposition in the gas and the growth of nuclei are left out, so a ratio of first steps' rates isn't a film's selectivity. This method's transition states missed our check against measurements: r²SCAN+rVV10 put 18 of 19, mostly of small molecules on silicon and metals, lower against the gas than experiments do, and was off by 0.38 eV on average (76% of their mean size, or 3.7 decades in a rate at 250 °C), and rev-vdW-DF2 by 0.30 eV (59%). A second check judged r²SCAN+rVV10's mean errors by pass marks that we fixed beforehand. Its measurements are mostly of small molecules, and its desorptions mostly of weakly bound ones, near 200 K. The 55 free-energy barriers to desorption from metals were 22% off, mostly too high, which passes, but is no better than guessing one value for all (rev-vdW-DF2 was 30% off, mostly too low, and misses). Without Au and Ag r²SCAN+rVV10's error is 32%, which would miss. The 31 on bare oxides and graphite were 18% off, which passes (rev-vdW-DF2 was 29% off, and misses). The 20 prefactors of desorption were 1.5 decades off, mostly too high, which only just passes, but is no better than guessing one value for all. The 16 free-energy barriers to a first reaction on metals were 26% off, mostly too low, which misses (rev-vdW-DF2 was 26% off, mostly too low, and misses). The 14 free-energy barriers to a layer's decomposition on metals were 51% off, mostly too high, which misses, and is no better than guessing one value for all (rev-vdW-DF2 was 50% off, and misses). The worst was four times too high, in a perfect layer that left its fragments no free site, and 3 more layers gave no value. The 10 chances that a precursor reacts at a collision were 4.2 decades off, too high in 8, which misses, and is no better than guessing one value for all (rev-vdW-DF2 was 4.0 decades off, too high in 8, and misses). About half of those references are our estimates from the dose that saturates a face, whereas the calculation is for its best site. The 12 chances that H₂ or CH₄ reacts at a collision with a metal were 1.6 decades off, too high in 12, which passes (rev-vdW-DF2 was 1.0 decades off, too high in 10, and passes). The 43 full layers' densities were 27% off, which misses. On metals the outcome was right for 42 of 43 molecules that react on heating, and 18 of 27 that leave whole, which misses. Another 5 of its slowest cases hadn't ended. No rate was checked for a precursor of Mo, Ru or Hf, on a native oxide, or for any precursor on a layer. The Si₃N₄ slab isn't in its lowest form. The values here count from the slab as it was prepared, unless they say otherwise.", "definitions": "Energies are electronic ones, in eV, with no zero-point term. A binding energy, a top and a reaction energy count from the surface and the molecule apart, and are negative where they lie lower. A reaction's top is its highest saddle, or what stands in for one, and its products may lie higher still. Its barrier is that top above the whole molecule's bound state, as it's given. No barrier was searched between that state and the gas or a path's start, so the desorption barrier is taken as the binding's size. A reaction's values are those of the site where its path was followed, and its product may lie lower at another. A table of the fastest reaction's rates takes each method's own fastest at each temperature. A star marks what is bound to the surface, and ·H a molecule or ligand that has taken up a hydrogen.", "rates": {"about": "Rates are by transition-state theory, from each named method's energies on r²SCAN+rVV10's structures, with a value for each temperature. The spread is the range of the methods' logarithms. rev-vdW-DF2 and optB88-vdW are close kin, so their agreement shows little. Gases are ideal, with their translation, rigid rotation, symmetry number and spin. Calculated vibrations are r²SCAN+rVV10's harmonic ones, of the whole molecule and of the surface's light atoms that it engages. A small imaginary one counts as real, and any under 50 cm⁻¹ is raised to that. Estimated vibrations come from a rule of ours, which turns a gas's rigid motions into soft vibrations and is fitted to calculated ones, so their prefactors are only typical ones. On 919 calculated states, most of them outside that fit, it misses the free energy's thermal part by 12% on average (about 13-fold in a rate at 280 °C), and by far more with bulky ligands, so it's shifted to match a like calculated state where there is one. Every site is taken to cover 0.2 nm², to match the calculated one, to ignore its neighbours and to trap each molecule that strikes it while it's empty. Desorption follows from that by detailed balance. “At once” marks a constant over kT/h, about 10¹³ s⁻¹, where this theory fails and no spread is given. A reaction's rate is how fast an unreacted site is converted for good, if that were its only reaction. A product can fall back until its by-product leaves, or until a further step uses it up, which is assumed to take a second. Only the time that a site spends unreacted is counted, so a rate can exceed that step's. An H atom that splits off an arriving molecule on a metal is assumed not to return. The rate includes the wait for a molecule, so it can't exceed the collisions, and methods that all reach that limit may still differ on the barrier. Tunnelling, other conformers and a weakly bound molecule's free gliding are left out, so the spread isn't the whole error. These are single steps on an ideal face, and not rates of growth.", "celsius": [150, 250, 350], "pressures_Pa": {"precursor": 10, "co-reactant": 100}}, "surfaces": {"TiN(100)": {"is": "bare TiN(100)", "work_function_eV": {"r²SCAN+rVV10": 2.79}}, "Si₃N₄": {"is": "amorphous Si₃N₄ with 4.3 NH₂ and 4.3 NH per nm²", "note": "This is one patch of 1.2 nm² of one glass, whose sites differ from each other and from other patches'. Its top has tetrahedra that share an edge, which may be unusually reactive.", "slab's_band_edges_from_the_vacuum_eV": {"r²SCAN+rVV10": {"highest_filled": -4.53, "lowest_empty": -0.76}, "HSE06-D3(BJ)": {"highest_filled": -5.15, "lowest_empty": -0.75}}}}, "precursor_on_the_clean_surfaces": {"Si₃N₄": {"cell": "1.16 nm², 105 atoms before the gas, 1×1 k-points and 570 eV", "whole_molecule": {"held_by": "no bond or hydrogen bond, going by distances", "shortest_distances_Å": {"its H to the face's Si": 2.94}, "bader_charge_of_the_bound_molecule_e": -0.02, "binding_energy_eV": {"r²SCAN+rVV10": -0.94, "rev-vdW-DF2": -0.82, "optB88-vdW": -1.08, "HSE06-D3(BJ)": -1.07, "ωB97M-V": -1.07, "spread": "0.26 eV (28%)"}, "vibrations": "calculated", "desorption": {"log10_prefactor_per_second_at_250_C": 18.2, "log10_rate_constant_per_second": {"r²SCAN+rVV10": [8.3, 10.2, 11.4], "rev-vdW-DF2": [9.7, 11.4, 12.4], "optB88-vdW": [6.5, 8.8, 10.3], "HSE06-D3(BJ)": [6.7, 8.9, 10.4], "ωB97M-V": [6.7, 8.9, 10.4], "spread": [3.2, 2.6, 2.1]}}}, "fastest_reaction_by_r²SCAN+rVV10_at_250_C": {"equation": "N–H* + Ir(MeCp)(chd) → N–Ir(chd)* + MeCpH", "sort": "exchange of its MeCp with the face's N–H", "lengths_at_its_top_Å": {"N–H, parting": 1.38, "H–C, forming": 1.34, "Ir–N, forming": 2.26}, "reaction_energy_with_the_by_product_in_the_gas_eV": {"r²SCAN+rVV10": 0.83, "rev-vdW-DF2": 0.74, "optB88-vdW": 0.56, "HSE06-D3(BJ)": 0.79, "ωB97M-V": 0.99, "spread": "0.43 eV (52%)"}, "desorption_barrier_of_the_by_product_eV": {"r²SCAN+rVV10": 0.61, "rev-vdW-DF2": 0.48, "optB88-vdW": 0.57, "HSE06-D3(BJ)": 0.58, "ωB97M-V": 0.65, "spread": "0.17 eV (28%)"}, "vibrations": "calculated", "log10_prefactor_per_second_at_250_C": 12.0, "notes_on_the_results": {"doubts": ["A neighbouring proton served, and at the path's end its group hasn't got the reacting group's own in return."]}}, "other_reactions": [{"equation": "N–H* + Ir(MeCp)(chd) → N–Ir(MeCp)(chd·H)*", "doubts": ["Some of these results are doubtful; see the notes after them."], "r²SCAN+rVV10": {"reaction_energy_eV": 0.08}, "notes_on_the_results": {"doubts": ["At 250 °C its product mostly falls back.", "Its saddle is very loose, or another motion's.", "Its reaction energy is that of a lower form of the product, to which no way was calculated."]}}, {"equation": "Ir(MeCp)(chd) → Ir(MeCp)* + chd", "doubts": ["Some of these results are doubtful; see the notes after them."], "r²SCAN+rVV10": {"reaction_energy_with_the_by_product_in_the_gas_eV": 2.17}, "notes_on_the_results": {"doubts": ["Another proposed path, which might be lower, came to nothing in DFT.", "A stretch of its way has no located saddle, and a higher one may lie there.", "One of its bonds parts where no saddle was located, so its saddle is that of another stage."]}}]}}, "co_reactant_on_the_clean_surface": {"TiN(100)": {"cell": "1.16 nm², 104 atoms before the gas, 3×3 k-points and 510 eV", "whole_molecule": {"held_by": "no bond or hydrogen bond, going by distances", "shortest_distances_Å": {"its H to the face's Ti": 2.24}, "bader_charge_of_the_bound_molecule_e": -0.02, "binding_energy_eV": {"r²SCAN+rVV10": -0.18, "rev-vdW-DF2": -0.12, "optB88-vdW": -0.13, "spread": "0.06 eV (33%)"}, "vibrations": "calculated", "desorption": {"log10_rate_constant_per_second": {"r²SCAN+rVV10": ["at once", "at once", "at once"], "rev-vdW-DF2": ["at once", "at once", "at once"], "optB88-vdW": ["at once", "at once", "at once"]}}}, "fastest_reaction_by_r²SCAN+rVV10_at_250_C": {"equation": "H₂ → H* + H*, on the face's metal atoms", "doubts": ["Some of these results are doubtful; see the notes after them."], "sort": "scission of its H–H bond on the face's metal atoms", "lengths_at_its_top_Å": {"H–H, parting": 1.4}, "bader_charge_of_the_gas's_atoms_at_its_end_e": -1.01, "barrier_eV": {"r²SCAN+rVV10": 1.18, "rev-vdW-DF2": 1.27, "optB88-vdW": 1.26, "spread": "0.09 eV (8%)"}, "top_eV": {"r²SCAN+rVV10": 1.01, "rev-vdW-DF2": 1.16, "optB88-vdW": 1.13, "spread": "0.15 eV (15%)"}, "reaction_energy_eV": {"r²SCAN+rVV10": 0.34, "rev-vdW-DF2": 0.64, "optB88-vdW": 0.52, "spread": "0.30 eV (88%)"}, "vibrations": "calculated", "log10_prefactor_per_second_at_250_C": 12.2, "notes_on_the_results": {"doubts": ["By r²SCAN+rVV10 at 250 °C its H could return within a second, so its rate holds only if that H is carried off."]}}, "log10_rate_of_the_fastest_reaction_per_site_per_second": {"r²SCAN+rVV10": [-7.3, -5.1, -3.6], "rev-vdW-DF2": [-9.1, -6.6, -4.8], "optB88-vdW": [-8.8, -6.3, -4.6], "spread": [1.8, 1.5, 1.2]}, "other_reactions": [{"equation": "H₂ → H* + H*, with one H going to the face's N", "r²SCAN+rVV10": {"top_eV": 0.68, "reaction_energy_eV": 0.59}, "notes_on_the_results": {"doubts": ["At 250 °C its product mostly falls back."]}}]}}, "comparison": {"about": "These are calculated steps on ideal slabs, and no forecast of whether or where a film grows, even where the methods agree. A rule that we built on such steps called 22 of 50 published cases of selective deposition rightly (44%), where always saying “no selectivity” gets 25. What follows comes from the same states as the rates above. The precursor's uptake is how often an empty site gains it for at least a second. Where the bound molecule stays that long, every collision is assumed to count, less any that a calculated saddle before that state turns back. Otherwise it's the collisions times the chance of its likeliest reaction that leaves its central atom there. It has a range where a product can fall back or carry that atom off, or where the whole molecule, if it ignored its neighbours, would fill most sites but leaves within a second, as the further step that uses that state up takes a second or no time. Where r²SCAN+rVV10 has a by-product leave within that second, its calculated exit is the further step, and gives no range.", "log10_of_the_precursor's_uptake_on_TiN(100)_over_that_on_Si₃N₄": {"r²SCAN+rVV10": [16.9, 14.8, 13.4], "rev-vdW-DF2": [17.1, 15.0, "12.0 to 13.6"], "optB88-vdW": [14.2, 12.7, 11.6], "spread": [2.9, 2.3, 2.0]}, "at_250_C": "By r²SCAN+rVV10, on TiN(100) the precursor is taken up by reacting (Ir(MeCp)(chd) → Ir(chd)* + MeCp*), at about 10^4 s⁻¹. On TiN(100) part of that reaction's way has no calculated top, so the rate may be too high. On Si₃N₄ the precursor is taken up by reacting (N–H* + Ir(MeCp)(chd) → N–Ir(chd)* + MeCpH), at under 10^-10 s⁻¹. On Si₃N₄ part of that reaction's way has no calculated top, so the rate may be too high. Its calculated uptake is at least tenfold faster on TiN(100) by all 3 methods."}, "run_times": {"about": "Measured hours of all the calculations that this pair draws on, most of which other records share. A card is a GPU.", "programs": ["dft", "dft", "PET-MAD-S 1.6.0", "simple-dftd3 1.7"], "r²SCAN+rVV10": {"core_hours": 2181.81}, "rev-vdW-DF2": {"core_hours": 90.7}, "optB88-vdW": {"core_hours": 85.81}, "HSE06-D3(BJ)": {"core_hours": 21.07}, "ωB97M-V": {"core_hours": 45.24}, "searches, and other runs": {"core_hours": 347.41, "card_hours": 0.16}}}